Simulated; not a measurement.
{"formula": "C8H8O4W", "space_group": "Aea2", "property": "effective masses", "method": {"name": "r²SCAN+rVV10 without spin–orbit coupling or phonons, as the bare bands' conductivity masses, averaged over each edge's carriers at 300 K", "program": "The DFT code and BoltzTraP2 26.3.1"}, "notes": ["A carrier's mass is the harmonic mean over directions.", "The distance to the next band is the least at one k-point, among the states within 0.1 eV of the edge.", "Spin–orbit coupling on its heavy atoms can change the masses markedly.", "Values are capped at 50 mₑ. A heavier mass is only rough, and the interpolation's noise can make it far too light.", "Coordinates of k are in the reciprocal axes of the conventional cell.", "The remaining notes are on the crystal's structure and ground state.", "In a crystal of molecules, the gap in r²SCAN+rVV10 was typically 35 to 45% narrower than by G₀W₀ in our tests."], "caution": "Some of these results are doubtful; see the notes after them.", "structure": {"cell": {"a": 12.229, "b": 6.192, "c": 12.34}, "sites": [["W", "4a", 0, 0, -0.0008], ["H", "8b", 0.0812, 0.0643, 0.4811], ["H", "8b", 0.1457, 0.227, 0.376], ["H", "8b", 0.1689, 0.2862, 0.6226], ["H", "8b", 0.2335, 0.4514, 0.5181], ["C", "8b", 0.0643, 0.1957, 0.1157], ["C", "8b", 0.0806, 0.1686, 0.8818], ["C", "8b", 0.117, 0.218, 0.4588], ["C", "8b", 0.1672, 0.3442, 0.5399], ["O", "8b", 0.1001, 0.3083, 0.1806], ["O", "8b", 0.1257, 0.2647, 0.816]], "relaxed_in": "r²SCAN+rVV10", "starting_structure": "a measured one from the Crystallography Open Database"}, "values": {"electron_mass_mₑ": 2.4, "electron_masses_by_direction_mₑ": {"along c": 0.98, "along b": 4.5, "along a": "over 50"}, "electron_density_of_states_mass_mₑ": 3.9, "effective_density_of_conduction_states_at_300_K_per_cm3": 1.9e+20, "conduction_bottom_at": "Γ", "distance_to_the_next_conduction_band_eV": 0.0, "hole_mass_mₑ": 8.4, "hole_masses_by_direction_mₑ": {"along a": 5.0, "along b": 7.6, "along c": 40}, "hole_density_of_states_mass_mₑ": 9.0, "effective_density_of_valence_states_at_300_K_per_cm3": 6.8e+20, "valence_top_at": "zone-boundary point k = (0, 0, 1)", "distance_to_the_next_valence_band_eV": 0.0}, "ground_state": {"method": "r²SCAN+rVV10", "program": "dft", "energy_above_hull_meV_per_atom": 374, "magnetic_order": "none"}, "notes_on_the_results": {"notes": ["Electrons, whose edge lies at Γ: 0.98 mₑ along c, 4.46 along b and 61 along a, with a harmonic mean of 2.37. Their density-of-states mass, with all bands and valleys, is 3.92 mₑ. At the edge's own wavevector, the next band lies 0.03 eV higher. Among the states within 0.1 eV of the edge, that vertical distance falls to zero.", "The remaining notes are on the crystal's structure and ground state.", "Its volume ends 6% smaller than in the measured structure from which it began. The calculation leaves out thermal and zero-point expansion."], "on_the_method": {"known_error": "We have no test on crystals of molecules or on bands as narrow as its holes', whose masses depend strongly on the functional, and whose real carriers often hop as small polarons."}}, "run_times": {"this_property": ["r²SCAN+rVV10 single point with band energies, 5 runs (42 atoms, 24 k-points): from 17 s (bands at 34 k-points) to 83 s (bands at 320 k-points) on 16 vCPUs, summing to 3.4 min.", "BoltzTraP2, band interpolation and Boltzmann transport (42 atoms, 14 bands, 364 irreducible k-points): 5 s on 4 vCPUs (AMD EPYC).", "Together these used 55 vCPU-minutes."]}}